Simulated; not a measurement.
{"series": "Crystals of M(C13H23)3 (C13H23 is C=C(C=C([CH2-])C(C)(C)C)C(C)(C)C)", "what_changes": "the metal M, or the crystal's form", "about": "These values are gathered from the members' own records, and the series may have further members that aren't given here. A pair of members is compared in the methods that have both. The methods disagree on it if two put it in opposite orders, each by more than any stated margin, and it's otherwise too close to tell if one is within that margin. Signs are counted likewise. A percentage is null where the mean size is within the margin. Agreement between methods doesn't show that they're right.", "quantities": [{"quantity": "the static energy of sublimation, in kJ/mol", "methods_and_checks": ["Plane-wave PAW DFT in VASP 6.6.1, at 520 eV, without spin–orbit coupling. rev-vdW-DF2 relaxed the crystal, with its cell and in its starting symmetry unless a mode at Γ proved clearly unstable, and the free molecule. r²SCAN-D4, r²SCAN+rVV10 and, in all but the dearest crystals, PBE0-D4 are single points on those structures. The compound is taken to stay this crystal and to evaporate whole: melting, other crystal forms, the loss of a ligand and decomposition weren't calculated, so a value doesn't show that it can be sublimed. In a check against measurements, rev-vdW-DF2 met our marks for enthalpies and temperatures, but missed our mark for changes between like compounds. They're mostly halides, carbonyls, cyclopentadienyls and β-diketonates, with no amide or alkoxide. Some vibrations, single points and gases' shapes were redone after its first scores. On 69 measured crystals the enthalpy's mean error was 13% in rev-vdW-DF2, 13% in r²SCAN-D4, 19% in r²SCAN+rVV10 and 11% in PBE0-D4, with biases of +8%, +3%, +17% and +3%. Part of that is the measurements', as two of one compound differ by 13% on average, in the 39 that have several. In rev-vdW-DF2 the change between 92 like pairs was off by 14 kJ/mol (81% of its mean size), with the right sign in 40 of the 53 changes of 10 kJ/mol or more. On 29, the kelvins at which a measured pressure is reached were off by 8%, 12%, 8% and 12%, in that order of methods, and the pressures by a mean 1.0, 1.6, 1.0 and 1.7 powers of ten. For the 16 metal-organics, hypothetical packings included, log10 of the calculated pressure over the measured one averaged +1.2, +1.9, +0.1 and +2.4, and 9 M(acac)3's entropies of sublimation were 12 to 20% too high, which r²SCAN+rVV10's high enthalpies offset. Hypothetical packings were off by 24% in 25 enthalpies and 15% in 6 temperatures, in rev-vdW-DF2. The worst temperature, ZrBr4's, was off by -44%."], "members": [{"member": "La(C13H23)3 in P-1, COD 7047466", "rev-vdW-DF2": 172.9, "r²SCAN-D4": 145.1, "r²SCAN+rVV10": 176.5, "PBE0-D4": 136.0}, {"member": "Ce(C13H23)3 in P-1, COD 7047472", "rev-vdW-DF2": 173.0, "r²SCAN-D4": 146.5, "r²SCAN+rVV10": 176.8, "PBE0-D4": 137.7}, {"member": "Pr(C13H23)3 in P-1, COD 7047467", "rev-vdW-DF2": 173.3, "r²SCAN-D4": 145.0, "r²SCAN+rVV10": 177.1, "PBE0-D4": 135.5}, {"member": "Nd(C13H23)3 in P-1, COD 7047469", "rev-vdW-DF2": 173.4, "r²SCAN-D4": 145.2, "r²SCAN+rVV10": 177.4, "PBE0-D4": 135.5}, {"member": "Gd(C13H23)3 in P-1, hypothetical, packed as its analogue in COD 7047469", "rev-vdW-DF2": 174.3, "r²SCAN-D4": 146.6, "r²SCAN+rVV10": 179.0, "PBE0-D4": 136.4}], "agreement": {"margin": 2.0, "all methods": {"on_each_member's_sign": {"agree": 5, "disagree": 0}, "on_each_pair's_order": {"agree": 0, "disagree": 0, "too_close_to_tell": 10}}, "r²SCAN-D4 against rev-vdW-DF2": {"on_each_member's_sign": {"agree": 5, "disagree": 0}, "on_each_pair's_order": {"agree": 0, "disagree": 0, "too_close_to_tell": 10}, "mean_difference": -27.7, "mean_absolute_difference_as_percent_of_the_mean_size": 16.0, "mean_absolute_difference_in_changes_between_members_as_percent_of_their_mean_size": null}, "r²SCAN+rVV10 against rev-vdW-DF2": {"on_each_member's_sign": {"agree": 5, "disagree": 0}, "on_each_pair's_order": {"agree": 0, "disagree": 0, "too_close_to_tell": 10}, "mean_difference": 3.98, "mean_absolute_difference_as_percent_of_the_mean_size": 2.3, "mean_absolute_difference_in_changes_between_members_as_percent_of_their_mean_size": null}, "PBE0-D4 against rev-vdW-DF2": {"on_each_member's_sign": {"agree": 5, "disagree": 0}, "on_each_pair's_order": {"agree": 0, "disagree": 0, "too_close_to_tell": 10}, "mean_difference": -37.2, "mean_absolute_difference_as_percent_of_the_mean_size": 21.4, "mean_absolute_difference_in_changes_between_members_as_percent_of_their_mean_size": null}}}]}